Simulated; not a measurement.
{"formula": "MnNi2Pd6", "space_group": "C2/m", "property": "magnetic ground state among collinear orders", "method": {"name": "r²SCAN", "program": "dft", "known_error": "On metals of V to Ni other than oxides and halides in our tests, it told rightly whether a magnet has a net moment or is an antiferromagnet in 82 of 96, made strong magnets' net moments 14% too large on average, and gave moments to 13 of 22 that have no magnetic order. Its competing phases and elements may have used any of our builds. Put on one zero, their energies agreed within 0.13 meV per atom in nine of ten, but about one magnetic run in fifty ended in another state."}, "notes": ["The moments are spins alone, and a site's is that within a sphere whose radius is about 0.4 of its atom's shortest bond.", "A label such as Pd1 counts that element's sites, in the structure's order.", "Moments that are too large can reverse the polarisation's sign, as they do in iron.", "In our tests r²SCAN made most magnetic metals' net moments too large, a few by over half. A weak moment can be several times too large, and even a large one may not be real."], "caution": "Some of these results are doubtful; see the notes after them.", "values": {"magnetic_order": "ferromagnetic", "kind_of_order_is_decided_in_this_method": true, "net_moment_μB_per_formula_unit": 7.77, "magnetisation_T": 0.71, "site_moments_μB": {"Mn": 4.02, "Ni": 1.11, "Pd1": 0.32, "Pd2": 0.22, "Pd3": 0.28}, "spin_polarisation_at_fermi_level_percent": -54, "list_of_orders": [{"order": "parallel spins", "energy_meV_per_magnetic_atom": 0}, {"order": "spins opposed in none of the Mn–Mn pairs at 3.89 Å, none at 4.65 Å and half at 8.04 Å", "energy_meV_per_magnetic_atom": 12.9}, {"order": "spins opposed in none of the Mn–Mn pairs at 3.89 Å, none at 4.65 Å and all at 8.04 Å", "energy_meV_per_magnetic_atom": 26}, {"order": "spins opposed in none of the Mn–Mn pairs at 3.89 Å, all at 4.65 Å and all at 8.04 Å", "energy_meV_per_magnetic_atom": 36}, {"order": "spins opposed in all of the Mn–Mn pairs at 3.89 Å, half at 4.65 Å and all at 8.04 Å", "energy_meV_per_magnetic_atom": 60}]}, "structure": {"cell": {"a": 8.435, "b": 3.893, "c": 8.044, "beta": 105.98}, "sites": [["Mn", "2a", 0, 0, 0], ["Ni", "4i", 0.3292, 0, 0.7703], ["Pd", "4i", 0.0028, 0, 0.3234], ["Pd", "4i", 0.3334, 0, 0.4442], ["Pd", "4i", 0.3355, 0, 0.1041]], "relaxed_in": "r²SCAN", "starting_structure": "a calculated one from the Alexandria database"}, "ground_state": {"method": "r²SCAN", "program": "dft", "energy_above_hull_meV_per_atom": 41}, "notes_on_the_results": {"notes": ["By their coarse meshes of k-points, the list's energies can be several meV off.", "The polarisation is averaged over about 0.1 eV, and is negative since it favours the minority spin.", "This is the lowest state found from eight collinear starts. The list's distances and energies, per Mn or Ni atom, are from rougher runs with fewer k-points, on the structure relaxed from parallel spins. With the two compared states relaxed and with the full k-points, the best other state of short period (spins opposed in none of the pairs at 3.89 Å, none at 4.65 Å and all at 8.04 Å) lies 25 meV per Mn or Ni atom higher. An order that turns over less often, as with two layers up and two down, or unevenly, as with one spin in four, lies closer to parallel spins, at +12.9 meV per Mn or Ni atom in the rougher runs, but isn't counted as the best other state. The list leaves out further states, from +49 up."]}}